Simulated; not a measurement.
{"formula": "Ag7SeS2F2", "space_group": "Imm2", "property": "orbital make-up of the electronic states", "method": {"name": "r²SCAN, with Löwdin's projections of the states", "program": "our DFT code", "known_error": "In our tests on 61 crystals, our DFT code and VASP agreed within 0.05 eV on a centre and 1 point on a share nine times in ten, but another choice of orbitals often changes a share by 10 to 60% of itself, and typically moves a centre by 0.1 eV, or by 0.3 for an early metal's d and 0.7 for a metal's p."}, "notes": ["Our DFT code projects the states on free atoms' orbitals, made orthogonal by Löwdin's method, and our own script averages over energy, so counts and shares are approximate.", "A shell's centre is the mean energy of the middle 80% of its filled states, over all its element's atoms, and its marks are the means around their 10% and 90% points. Its count includes its share of the bonds, so a formally empty shell has one too.", "What a shell has below the lowest energy that is counted, as in the 2s bands of N, O and F, is left out, so its count can be short.", "Energies are from the Fermi level, and states are counted down to −12 eV. A shell may have gaps between its marks, so its centre is a mean and needn't be a level. Weight in a distant band can pull a mark far out, and the centre too.", "Densities of states are of both spins, and are converged to about 5%, except beside narrow peaks and in dips. Those at the Fermi level are averaged over about 0.1 eV, so beside a steep edge they take in its tail.", "The rest of the states lies in shells that aren't named, such as most elements' outer s, or in no orbital, as between the atoms. Most metals' empty p shells aren't projected on, so their neighbours' counts and shares take in part of that weight.", "These states are calculated without spin–orbit coupling, which would split Se 4p."], "caution": "The crystal's structure or ground state is in some doubt; see the notes after the results.", "structure": {"cell": {"a": 3.842, "b": 26.617, "c": 4.705}, "sites": [["Ag", "2a", 0, 0, 0], ["Ag", "4d", 0, 0.1446, 0.4338], ["Ag", "4d", 0, 0.21, 0.9248], ["Ag", "4d", 0, 0.4288, 0.2341], ["Se", "2b", 0, 0.5, 0.8809], ["S", "4d", 0, 0.118, 0.9374], ["F", "4d", 0, 0.2397, 0.4217]], "relaxed_in": "r²SCAN", "starting_structure": "a calculated one from the Alexandria database"}, "values": {"filled_shells": {"Ag 4d": {"electrons_per_atom": 9.8, "centre_eV": -3.25, "lower_mark_eV": -4.9, "upper_mark_eV": -1.3}, "Se 4p": {"electrons_per_atom": 4.8, "centre_eV": -2.63, "lower_mark_eV": -5.3, "upper_mark_eV": -0.5}, "S 3p": {"electrons_per_atom": 4.8, "centre_eV": -3.25, "lower_mark_eV": -5.7, "upper_mark_eV": -0.4}, "F 2p": {"electrons_per_atom": 5.7, "centre_eV": -3.77, "lower_mark_eV": -4.8, "upper_mark_eV": -1.1}}, "states_at_the_fermi_level_per_eV_per_atom": 0.27, "mean_states_per_eV_per_atom_in_ranges_from_the_fermi_level": {"−1.5 to 0 eV": 0.89, "−0.3 to 0 eV": 0.38, "0 to 0.3 eV": 0.16, "0 to 1.5 eV": 0.068}, "shares_at_the_fermi_level_percent": {"S 3p": 38, "Ag 4d": 34, "Se 4p": 15, "F 2p": 5, "the rest": 8}, "states_at_the_fermi_level_per_eV_per_atom_of_its_element": {"Ag 4d": 0.16, "Se 4p": 0.49, "S 3p": 0.61, "F 2p": 0.074}}, "ground_state": {"method": "r²SCAN", "program": "our DFT code", "energy_above_hull_meV_per_atom": 77, "magnetic_order": "none"}, "notes_on_the_results": {"notes": ["Within 1.5 eV of the Fermi level the density of states, per eV and atom and averaged over about 0.1 eV, is highest (1.21) at −1.35 eV. Within 1.5 eV of the Fermi level it is lowest (0.018) at +0.90 eV.", "The remaining notes are on the crystal's structure and ground state.", "The crystal's relaxation moved far from the starting structure."]}, "run_times": {"this_property": ["Our DFT code, r²SCAN single point with density of states (12 atoms, 9×9×9 k-mesh, 17×17×17 k-mesh for the density of states): 4.5 min on 16 vCPUs (Intel Xeon)."]}}